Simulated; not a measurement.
{"material": "amorphous SiO₂/largely crystalline HfO₂ with an oxide layer of 75% Sr and 25% La", "family": "dipole layers between amorphous silica and largely crystalline hafnia", "design": {"dopant": "La", "codopant": "Sr", "share": 75}, "added_cations_1e14_per_cm2": {"La": 1.81, "Sr": 5.44}, "method": "Learned potentials made this structure. NEP89 quenched the two films, and PET-MAD relaxed them, and then, with every mass set to 25 u, melted the middle of the stack at 5000 K, held it at 3200 K for 4.5 ps, cooled it to 1400 K in 9 ps and then to 100 K, and relaxed it. r²SCAN at 500 eV (PAW, Γ point, dipole correction) then relaxed it for up to 12 steps, towards 0.12 eV/Å. Atoms tagged 0 stayed where the potentials put them, and those tagged 2 moved as one body. The undoped stacks' and crystalline oxides' values were calculated beforehand in the DFT code, with the same PAW files. A threshold shift is the vacuum step of a blank, which is the same stack with a layer of HfO₂, less this stack's.", "check_against_measurements": "This method missed its check: for six elements, differences between mean shifts were 0.32 V off, where 0.25 was allowed and predicting no change gives 0.44. That supports a large change's direction, and not its size. The other quantities are unchecked. Measured with Sr alone, in other stacks: the most negative of five caps of unknown dose (Kirsch et al., Applied Physics Letters, 2008), whose shifts were 0.25 to 0.6 V in size (Sivasubramani et al., VLSI Symposium 2007).", "limits": "There is no silicon channel, gate metal or fixed charge, and the layer was put at the interface by hand. The potentials have no explicit long-range electrostatics. PET-MAD's energies favour large dipoles more than r²SCAN's do, so it probably exaggerates differences between layers. The slab's free faces can set its gap. The melt's height is fixed by an assumed volume for each oxide, which the added thickness mostly repeats.", "note": "This is one small glass. Its step scatters from glass to glass by 0.6 to 1.2 V, depending on the layer, so only the mean of many is a prediction. A state's shares are as the DFT code divides it among the atoms, and another division would give other shares.", "zero_of_the_shifts": "The blank only adds HfO₂ to HfO₂, which should shift nothing, yet its vacuum step lies 0.26 ± 0.05 V from that of the stack with no layer, for an unknown cause. So the zero of these shifts is unsure by about that much, and those from the blank were mostly more negative than the measured ones.", "threshold_shift_of_all_cells_V": {"mean": -1.017, "standard_error": 0.077, "cells": 128, "mean_from_the_stack_with_no_layer": -0.752}, "r2SCAN": {"vacuum_step_hafnia_less_silica_eV": -0.795, "slab_gap_eV": 3.683, "highest_filled_state_shares": {"O": 0.93, "Si": 0.04, "Hf": 0.0, "La": 0.0, "Sr": 0.02}, "lowest_empty_state_shares": {"O": 0.54, "Si": 0.03, "Hf": 0.1, "La": 0.07, "Sr": 0.25}, "threshold_shift_V": -0.002, "largest_force_left_eV_per_angstrom": 0.099, "dopants": {"La": {"effective_coordination_number": 4.78, "oxygen_bond_angstrom": 2.416, "share_of_its_oxygens_on_Si": 0.55, "share_of_its_oxygens_on_Hf": 0.55}, "Sr": {"effective_coordination_number": 5.14, "oxygen_bond_angstrom": 2.521, "share_of_its_oxygens_on_Si": 0.38, "share_of_its_oxygens_on_Hf": 0.76}}, "Si_O_Si_bridges": 42, "oxygens_on_one_Si": 12, "O_O_bonds": 0}, "structure_from_the_learned_potentials": {"cell_angstrom": [10.5, 10.5, 29.0], "elements": "O Si O O Si O O O Si O O O Si Si O O Si O O Si Si Si O O O O O O O Si Si O O Si O Si Si O Si O O O O O O O Si O O Si O Si O Si O Si O O O Si O O O Si O O Si Si O O O O O O Hf O O Hf O Hf O Hf O O Hf O O O O O O Hf O O Hf Hf O O Hf O Hf O O O O O O Hf Hf Hf O Hf O Hf Hf O Hf O O O O Hf O O O Hf Hf O O Hf O O O Hf O O Hf O O O Hf O O O La Sr O O O La Sr O O Sr Sr O O Sr O O Sr", "tags": "11101001111001111000000001101101110011010000100011111010011010010000101122212222121121212211212111112211211111222112112211221221122212111222122111111111111111111", "positions_angstrom": [[9.217, 9.409, 10.592], [9.115, 9.906, 12.159], [5.871, 6.068, 9.133], [5.727, 4.44, 7.254], [2.803, 8.127, 10.83], [9.86, 3.636, 5.854], [4.069, 10.345, 7.593], [10.131, 9.485, 13.319], [1.562, 2.593, 13.217], [6.886, 3.829, 9.571], [6.911, 7.726, 14.644], [3.89, 1.062, 5.25], [5.192, 7.603, 6.038], [5.984, 2.677, 10.269], [0.722, 5.132, 10.137], [3.182, 5.74, 9.216], [1.56, 6.178, 9.221], [2.062, 2.992, 5.603], [9.553, 6.292, 6.012], [6.739, 4.906, 8.412], [4.602, 10.347, 6.048], [10.162, 10.208, 6.48], [0.714, 2.523, 7.791], [4.682, 3.587, 5.166], [3.867, 2.398, 7.509], [7.574, 9.429, 12.74], [1.995, 1.307, 12.331], [0.279, 1.008, 5.683], [8.97, 2.066, 9.474], [8.388, 8.552, 9.387], [3.622, 2.554, 5.889], [1.553, 7.637, 9.921], [4.68, 3.309, 10.927], [6.711, 9.283, 14.119], [6.201, 0.14, 6.215], [4.479, 6.776, 8.882], [3.753, 2.974, 15.227], [0.758, 1.191, 10.096], [4.22, 1.172, 8.535], [3.249, 1.068, 9.81], [7.399, 4.626, 5.278], [4.439, 8.884, 5.34], [8.222, 4.952, 7.725], [5.248, 6.187, 5.244], [5.662, 1.503, 9.181], [1.017, 6.368, 7.72], [5.783, 4.693, 5.662], [9.318, 7.638, 8.348], [10.022, 5.846, 12.537], [0.038, 4.71, 11.592], [2.416, 9.638, 11.276], [2.084, 0.678, 10.835], [0.435, 2.404, 14.323], [8.778, 4.847, 6.179], [5.118, 9.587, 14.197], [7.301, 9.563, 6.718], [8.658, 9.953, 5.939], [9.195, 1.048, 12.074], [1.334, 3.874, 12.217], [10.303, 7.266, 7.104], [7.057, 2.127, 11.355], [10.142, 0.188, 8.034], [4.367, 7.405, 7.409], [8.651, 2.203, 11.081], [7.586, 9.566, 8.321], [0.325, 8.695, 6.45], [10.347, 1.604, 8.802], [0.586, 2.57, 6.175], [9.333, 3.615, 11.473], [6.732, 8.081, 6.316], [7.511, 7.566, 10.223], [4.19, 7.972, 9.964], [8.85, 9.47, 21.819], [5.35, 6.748, 22.018], [1.851, 8.222, 23.404], [7.458, 8.229, 19.59], [3.592, 1.826, 23.828], [0.097, 0.385, 22.298], [5.344, 4.218, 21.822], [0.097, 5.634, 22.305], [2.61, 3.176, 16.318], [5.352, 8.221, 23.409], [3.394, 5.334, 20.194], [5.522, 1.244, 17.856], [7.098, 0.384, 22.305], [4.137, 0.157, 20.076], [7.096, 1.823, 23.833], [7.127, 5.535, 20.157], [0.1, 9.517, 23.771], [1.848, 6.747, 22.016], [3.142, 2.427, 19.623], [2.682, 5.29, 16.398], [1.847, 1.498, 22.012], [5.631, 5.657, 13.02], [8.844, 2.97, 23.409], [0.502, 6.66, 18.51], [8.845, 10.331, 17.967], [7.219, 10.304, 15.307], [5.281, 0.085, 16.202], [1.203, 5.526, 15.277], [1.845, 2.97, 23.406], [7.104, 9.517, 23.782], [10.446, 3.007, 19.502], [6.887, 0.496, 20.18], [3.6, 7.078, 23.828], [5.417, 6.207, 17.459], [9.278, 5.394, 17.925], [5.218, 5.674, 19.452], [5.132, 1.982, 19.649], [1.852, 3.856, 19.772], [0.097, 1.823, 23.829], [3.598, 5.634, 22.303], [8.849, 6.748, 22.017], [4.132, 7.89, 17.301], [8.856, 4.507, 19.694], [8.847, 1.501, 22.016], [9.276, 9.094, 19.533], [0.478, 8.093, 19.893], [3.602, 9.52, 23.78], [0.102, 7.075, 23.832], [10.333, 0.326, 20.062], [9.146, 1.607, 18.777], [5.356, 9.468, 21.823], [5.348, 1.497, 22.019], [2.273, 7.176, 17.564], [8.851, 8.221, 23.406], [7.097, 5.633, 22.306], [7.712, 2.911, 19.197], [9.192, 2.358, 16.868], [3.597, 0.384, 22.302], [7.088, 4.266, 23.783], [1.854, 9.469, 21.819], [1.574, 4.825, 18.031], [5.344, 2.972, 23.408], [5.826, 9.084, 17.542], [0.147, 5.468, 20.21], [5.795, 9.326, 19.673], [8.839, 4.22, 21.825], [7.102, 7.074, 23.834], [1.845, 4.219, 21.822], [5.783, 5.985, 14.899], [0.09, 4.266, 23.779], [3.593, 4.269, 23.78], [5.227, 3.835, 18.782], [3.705, 4.937, 11.99], [9.599, 0.357, 15.398], [4.538, 4.406, 15.424], [3.497, 9.662, 16.475], [4.436, 7.777, 19.349], [9.874, 4.251, 15.662], [7.704, 7.366, 17.141], [9.832, 8.018, 17.689], [2.972, 7.24, 12.161], [2.028, 9.919, 19.362], [6.601, 3.288, 16.908], [3.067, 3.072, 13.747], [4.861, 1.843, 15.307], [7.834, 6.703, 12.255], [7.489, 5.09, 15.473], [3.923, 6.93, 15.452], [2.796, 8.769, 14.015]]}, "structure_after_r2SCAN": {"cell_angstrom": [10.5, 10.5, 29.0], "elements": "O Si O O Si O O O Si O O O Si Si O O Si O O Si Si Si O O O O O O O Si Si O O Si O Si Si O Si O O O O O O O Si O O Si O Si O Si O Si O O O Si O O O Si O O Si Si O O O O O O Hf O O Hf O Hf O Hf O O Hf O O O O O O Hf O O Hf Hf O O Hf O Hf O O O O O O Hf Hf Hf O Hf O Hf Hf O Hf O O O O Hf O O O Hf Hf O O Hf O O O Hf O O Hf O O O Hf O O O La Sr O O O La Sr O O Sr Sr O O Sr O O Sr", "tags": "11101001111001111000000001101101110011010000100011111010011010010000101122212222121121212211212111112211211111222112112211221221122212111222122111111111111111111", "positions_angstrom": [[9.26, 9.508, 10.476], [9.111, 10.091, 12.001], [5.88, 6.077, 9.141], [5.727, 4.44, 7.254], [2.834, 8.156, 10.81], [9.86, 3.636, 5.854], [4.069, 10.345, 7.593], [9.985, 9.452, 13.173], [1.829, 2.707, 13.062], [6.89, 3.807, 9.54], [7.136, 8.284, 14.47], [3.89, 1.062, 5.25], [5.192, 7.603, 6.038], [6.004, 2.671, 10.275], [0.613, 5.3, 10.134], [3.177, 5.76, 9.213], [1.567, 6.223, 9.219], [2.062, 2.992, 5.603], [9.553, 6.292, 6.012], [6.739, 4.906, 8.412], [4.602, 10.347, 6.048], [10.162, 10.208, 6.48], [0.714, 2.523, 7.791], [4.682, 3.587, 5.166], [3.867, 2.398, 7.509], [7.508, 9.825, 12.407], [2.108, 1.285, 12.337], [0.279, 1.008, 5.683], [8.982, 2.121, 9.439], [8.402, 8.566, 9.369], [3.622, 2.554, 5.889], [1.586, 7.694, 9.89], [4.739, 3.332, 10.965], [6.829, 9.797, 13.877], [6.201, 0.14, 6.215], [4.479, 6.776, 8.882], [4.059, 3.494, 14.973], [0.765, 1.209, 10.098], [4.22, 1.172, 8.535], [3.245, 1.113, 9.79], [7.399, 4.626, 5.278], [4.439, 8.884, 5.34], [8.222, 4.952, 7.725], [5.248, 6.187, 5.244], [5.661, 1.488, 9.201], [1.017, 6.368, 7.72], [5.783, 4.693, 5.662], [9.318, 7.638, 8.348], [10.291, 5.636, 12.798], [0.185, 4.686, 11.589], [2.447, 9.67, 11.234], [2.103, 0.708, 10.813], [0.722, 2.678, 14.196], [8.778, 4.847, 6.179], [5.25, 10.11, 14.055], [7.301, 9.563, 6.718], [8.658, 9.953, 5.939], [9.362, 1.207, 12.01], [1.562, 3.844, 11.926], [10.303, 7.266, 7.104], [7.122, 2.165, 11.349], [10.142, 0.188, 8.034], [4.367, 7.405, 7.409], [8.699, 2.324, 11.039], [7.586, 9.566, 8.321], [0.325, 8.695, 6.45], [10.347, 1.604, 8.802], [0.586, 2.57, 6.175], [9.386, 3.729, 11.408], [6.732, 8.081, 6.316], [7.611, 7.563, 10.27], [4.22, 7.98, 9.955], [9.447, 10.025, 21.464], [5.948, 7.302, 21.663], [2.449, 8.776, 23.048], [7.948, 8.802, 19.213], [4.19, 2.381, 23.472], [0.694, 0.94, 21.942], [5.941, 4.773, 21.466], [0.695, 6.189, 21.949], [2.998, 3.799, 16.108], [5.95, 8.776, 23.053], [3.981, 5.909, 19.848], [6.085, 1.723, 17.68], [7.696, 0.938, 21.95], [4.697, 0.766, 19.778], [7.694, 2.378, 23.478], [7.695, 6.106, 19.798], [0.698, 10.072, 23.416], [2.446, 7.302, 21.661], [3.74, 3.07, 19.329], [3.083, 5.928, 16.076], [2.444, 2.052, 21.656], [6.088, 6.176, 12.766], [9.442, 3.525, 23.053], [0.971, 7.234, 18.163], [9.322, 10.897, 17.632], [7.444, 10.906, 14.922], [5.615, 0.701, 15.987], [1.539, 6.231, 15.076], [2.442, 3.524, 23.05], [7.701, 10.072, 23.426], [10.971, 3.551, 19.108], [7.596, 1.03, 19.84], [4.197, 7.632, 23.472], [5.853, 6.718, 17.06], [9.775, 5.964, 17.581], [5.776, 6.266, 19.108], [5.694, 2.646, 19.407], [2.37, 4.427, 19.434], [0.694, 2.377, 23.474], [4.196, 6.189, 21.947], [9.447, 7.302, 21.662], [4.614, 8.464, 17.008], [9.404, 5.057, 19.349], [9.445, 2.055, 21.66], [9.778, 9.658, 19.213], [0.94, 8.616, 19.587], [4.2, 10.074, 23.424], [0.699, 7.63, 23.477], [10.893, 0.866, 19.698], [9.598, 2.144, 18.519], [5.953, 10.023, 21.467], [5.946, 2.051, 21.664], [2.741, 7.806, 17.276], [9.449, 8.776, 23.05], [7.695, 6.188, 21.951], [8.189, 3.48, 18.965], [9.516, 2.902, 16.588], [4.195, 0.938, 21.946], [7.685, 4.82, 23.427], [2.452, 10.023, 21.463], [2.115, 5.461, 17.761], [5.942, 3.526, 23.052], [6.325, 9.63, 17.136], [0.699, 6.007, 19.865], [6.351, 10.004, 19.243], [9.436, 4.775, 21.469], [7.699, 7.628, 23.478], [2.442, 4.773, 21.467], [6.137, 6.503, 14.662], [0.687, 4.82, 23.423], [4.191, 4.823, 23.424], [5.794, 4.425, 18.43], [4.183, 5.185, 12.028], [9.825, 0.78, 15.214], [4.635, 5.018, 14.71], [3.864, 10.306, 16.435], [5.014, 8.375, 19.006], [10.273, 4.767, 15.235], [8.205, 7.881, 16.821], [10.328, 8.621, 17.34], [3.017, 7.328, 12.169], [2.592, 10.393, 19.018], [7.16, 3.764, 16.625], [3.331, 3.152, 13.557], [5.319, 2.558, 15.217], [8.403, 7.13, 12.351], [7.867, 5.636, 15.162], [4.307, 7.515, 15.173], [2.974, 9.125, 13.855]]}, "run_times": ["melt and quench of 2 cells with the learned potential PET-MAD, 64 runs (161 atoms): 2,054 to 5,359 s each on 4 vCPUs (AMD EPYC, Intel Xeon).", "r²SCAN relaxation, 128 runs (161 atoms): 134 to 1,491 s each on 16 vCPUs (AMD EPYC, Intel Xeon).", "HSE06 single point, 4 runs (161 atoms): 350 to 534 s each on 16 vCPUs (AMD EPYC)."]}